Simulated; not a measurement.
{"material": "amorphous SiO₂/largely crystalline HfO₂ with an oxide layer of 75% Sr and 25% B", "family": "dipole layers between amorphous silica and largely crystalline hafnia", "design": {"dopant": "B", "codopant": "Sr", "share": 75}, "added_cations_1e14_per_cm2": {"B": 1.81, "Sr": 5.44}, "method": "Learned potentials made this structure. NEP89 quenched the two films, and PET-MAD relaxed them, and then, with every mass set to 25 u, melted the middle of the stack at 5000 K, held it at 3200 K for 4.5 ps, cooled it to 1400 K in 9 ps and then to 100 K, and relaxed it. r²SCAN at 500 eV (PAW, Γ point, dipole correction) then relaxed it for up to 12 steps, towards 0.12 eV/Å. Atoms tagged 0 stayed where the potentials put them, and those tagged 2 moved as one body. The undoped stacks' and crystalline oxides' values were calculated beforehand in the DFT code, with the same PAW files. A threshold shift is the vacuum step of a blank, which is the same stack with a layer of HfO₂, less this stack's.", "check_against_measurements": "This method missed its check: for six elements, differences between mean shifts were 0.32 V off, where 0.25 was allowed and predicting no change gives 0.44. That supports a large change's direction, and not its size. The other quantities are unchecked. No measured shift was compared for B. Measured with Sr alone, in other stacks: the most negative of five caps of unknown dose (Kirsch et al., Applied Physics Letters, 2008), whose shifts were 0.25 to 0.6 V in size (Sivasubramani et al., VLSI Symposium 2007).", "limits": "There is no silicon channel, gate metal or fixed charge, and the layer was put at the interface by hand. The potentials have no explicit long-range electrostatics. PET-MAD's energies favour large dipoles more than r²SCAN's do, so it probably exaggerates differences between layers. The slab's free faces can set its gap. The melt's height is fixed by an assumed volume for each oxide, which the added thickness mostly repeats.", "note": "This is one small glass. Its step scatters from glass to glass by 0.6 to 1.2 V, depending on the layer, so only the mean of many is a prediction. A state's shares are as the DFT code divides it among the atoms, and another division would give other shares.", "zero_of_the_shifts": "The blank only adds HfO₂ to HfO₂, which should shift nothing, yet its vacuum step lies 0.26 ± 0.05 V from that of the stack with no layer, for an unknown cause. So the zero of these shifts is unsure by about that much, and those from the blank were mostly more negative than the measured ones.", "threshold_shift_of_all_cells_V": {"mean": -0.932, "standard_error": 0.089, "cells": 127, "mean_from_the_stack_with_no_layer": -0.661}, "r2SCAN": {"vacuum_step_hafnia_less_silica_eV": 0.369, "slab_gap_eV": 3.752, "highest_filled_state_shares": {"O": 0.94, "Si": 0.0, "Hf": 0.03, "B": 0.0, "Sr": 0.03}, "lowest_empty_state_shares": {"O": 0.72, "Si": 0.22, "Hf": 0.0, "B": 0.01, "Sr": 0.05}, "threshold_shift_V": -1.659, "largest_force_left_eV_per_angstrom": 1.075, "dopants": {"B": {"effective_coordination_number": 3.0, "oxygen_bond_angstrom": 1.379, "share_of_its_oxygens_on_Si": 0.5, "share_of_its_oxygens_on_Hf": 0.33}, "Sr": {"effective_coordination_number": 4.9, "oxygen_bond_angstrom": 2.515, "share_of_its_oxygens_on_Si": 0.68, "share_of_its_oxygens_on_Hf": 0.36}}, "Si_O_Si_bridges": 42, "oxygens_on_one_Si": 12, "O_O_bonds": 0}, "structure_from_the_learned_potentials": {"cell_angstrom": [10.5, 10.5, 29.0], "elements": "O Si O Si O O O Si Si Si Si O O O O O O O Si O O O O O O O O Si Si O O O Si Si Si Si O O O O O Si O Si Si O O Si O O O Si Si Si O O Si O O O O O O O O O O Si Si O O Si O O O Hf Hf O O O O Hf Hf O O Hf O O O Hf Hf O Hf O O O O O O Hf Hf Hf O Hf Hf O O O O O O O O O Hf Hf Hf O O O O Hf Hf O O O Hf O O Hf O Hf Hf O Hf O O O O Hf O O O O O B O O Sr O Sr Sr O O Sr O Sr O Sr B O", "tags": "00011100100010000111001100100010110000110000111000011111110011111011111012211122112222122111112111222211121111111112222122222211112121212212222211111111111111111", "positions_angstrom": [[5.39, 8.342, 5.783], [2.246, 3.444, 5.867], [2.34, 6.485, 7.851], [1.572, 7.085, 11.65], [9.05, 5.279, 10.593], [4.512, 7.33, 14.565], [1.194, 2.421, 5.15], [0.856, 8.887, 6.366], [7.839, 4.357, 10.033], [4.861, 2.137, 6.482], [2.404, 6.354, 6.222], [0.125, 1.775, 7.475], [9.727, 9.312, 10.318], [1.341, 10.381, 5.928], [5.27, 7.155, 8.099], [6.27, 3.005, 6.494], [5.158, 4.375, 8.342], [4.361, 3.101, 10.539], [2.016, 0.904, 11.05], [1.39, 4.402, 16.481], [3.773, 2.955, 5.575], [7.704, 4.504, 8.377], [6.336, 9.207, 14.906], [4.63, 5.243, 12.926], [3.962, 6.274, 5.853], [1.108, 8.76, 7.963], [2.313, 7.615, 10.252], [6.443, 4.4, 7.346], [5.823, 9.786, 6.397], [7.312, 9.922, 5.808], [9.12, 9.738, 13.022], [1.628, 7.661, 5.627], [1.473, 5.9, 15.77], [4.502, 9.674, 11.306], [0.986, 2.712, 8.455], [5.941, 8.342, 8.954], [6.418, 5.698, 6.354], [5.719, 9.681, 8.025], [2.962, 10.049, 10.881], [0.478, 8.122, 12.178], [4.353, 1.982, 8.033], [0.433, 1.247, 5.971], [5.031, 0.62, 5.923], [8.786, 10.09, 6.361], [10.194, 9.556, 11.875], [5.024, 8.497, 10.272], [2.847, 7.051, 12.587], [1.553, 7.498, 8.865], [9.752, 8.802, 6.098], [9.444, 0.815, 5.509], [1.853, 4.984, 5.532], [4.513, 2.073, 11.87], [0.019, 5.294, 9.979], [3.663, 6.185, 13.738], [0.696, 0.356, 11.805], [2.9, 1.805, 12.105], [5.822, 8.1, 13.873], [5.494, 2.481, 13.023], [0.121, 3.906, 9.102], [8.699, 10.322, 7.976], [7.5, 8.382, 9.358], [6.563, 4.777, 10.847], [5.174, 0.655, 11.27], [0.178, 6.646, 9.108], [1.624, 1.768, 9.691], [2.088, 3.343, 7.466], [1.072, 5.565, 11.233], [8.443, 9.74, 9.459], [5.076, 2.891, 9.12], [7.805, 0.48, 10.302], [8.34, 2.81, 10.445], [5.295, 6.881, 6.497], [6.981, 7.077, 13.486], [7.687, 0.623, 23.846], [7.359, 9.373, 22.033], [4.743, 5.888, 19.764], [7.187, 0.694, 18.3], [0.675, 7.716, 20.232], [10.128, 0.628, 23.796], [4.83, 9.379, 21.837], [5.81, 9.36, 18.08], [1.764, 3.968, 18.439], [0.997, 4.123, 22.322], [2.436, 4.122, 23.848], [4.877, 7.627, 23.795], [8.833, 5.873, 23.422], [8.685, 4.185, 19.864], [7.687, 4.123, 23.85], [2.11, 2.373, 22.034], [9.74, 2.346, 19.731], [7.234, 7.668, 18.565], [3.059, 2.389, 18.21], [7.221, 4.139, 18.318], [5.964, 0.58, 20.107], [2.437, 0.622, 23.848], [5.872, 2.395, 18.262], [8.411, 6.006, 18.1], [0.662, 0.631, 20.145], [7.359, 2.374, 22.035], [3.582, 5.872, 23.423], [3.582, 9.371, 23.422], [6.247, 4.124, 22.323], [3.129, 9.39, 18.185], [9.774, 5.909, 19.726], [9.768, 9.425, 19.704], [2.109, 9.373, 22.034], [3.443, 4.406, 19.537], [8.609, 0.603, 19.866], [0.858, 5.906, 18.488], [0.697, 3.99, 20.188], [0.519, 2.314, 18.12], [5.978, 4.158, 20.159], [7.19, 3.764, 16.26], [5.996, 7.688, 20.198], [4.52, 2.4, 19.668], [0.996, 0.623, 22.323], [8.833, 2.373, 23.424], [10.128, 4.128, 23.792], [10.082, 2.38, 21.838], [8.656, 7.662, 20.009], [7.688, 7.623, 23.847], [0.997, 7.623, 22.32], [8.832, 9.373, 23.422], [2.437, 7.621, 23.846], [10.081, 9.382, 21.836], [10.08, 5.882, 21.837], [4.57, 9.433, 19.688], [0.584, 9.35, 18.186], [8.394, 2.405, 18.199], [1.832, 7.758, 18.497], [2.109, 5.872, 22.033], [1.94, 0.626, 18.314], [6.246, 7.623, 22.322], [3.448, 0.634, 19.897], [6.246, 0.622, 22.321], [5.899, 5.979, 18.15], [7.36, 5.872, 22.036], [10.128, 7.628, 23.793], [3.47, 7.464, 19.683], [3.582, 2.372, 23.424], [4.832, 2.379, 21.839], [4.877, 4.127, 23.795], [4.878, 0.624, 23.794], [4.83, 5.882, 21.838], [6.48, 2.128, 9.249], [7.56, 1.794, 10.005], [8.342, 9.326, 18.036], [8.472, 2.578, 14.651], [3.934, 9.434, 16.011], [1.998, 0.586, 16.323], [4.471, 5.757, 10.622], [6.843, 4.537, 13.537], [7.252, 1.266, 16.207], [2.262, 7.084, 16.622], [8.953, 7.994, 14.798], [4.978, 9.023, 12.71], [0.427, 2.289, 15.619], [0.105, 6.425, 15.158], [7.188, 0.686, 13.698], [7.648, 2.543, 15.775], [2.569, 5.458, 14.612]]}, "structure_after_r2SCAN": {"cell_angstrom": [10.5, 10.5, 29.0], "elements": "O Si O Si O O O Si Si Si Si O O O O O O O Si O O O O O O O O Si Si O O O Si Si Si Si O O O O O Si O Si Si O O Si O O O Si Si Si O O Si O O O O O O O O O O Si Si O O Si O O O Hf Hf O O O O Hf Hf O O Hf O O O Hf Hf O Hf O O O O O O Hf Hf Hf O Hf Hf O O O O O O O O O Hf Hf Hf O O O O Hf Hf O O O Hf O O Hf O Hf Hf O Hf O O O O Hf O O O O O B O O Sr O Sr Sr O O Sr O Sr O Sr B O", "tags": "00011100100010000111001100100010110000110000111000011111110011111011111012211122112222122111112111222211121111111112222122222211112121212212222211111111111111111", "positions_angstrom": [[5.39, 8.342, 5.783], [2.246, 3.444, 5.867], [2.34, 6.485, 7.851], [1.571, 7.076, 11.615], [9.011, 5.255, 10.549], [4.107, 7.23, 14.583], [1.194, 2.421, 5.15], [0.856, 8.887, 6.366], [7.856, 4.258, 10.022], [4.861, 2.137, 6.482], [2.404, 6.354, 6.222], [0.125, 1.775, 7.475], [9.706, 9.263, 10.336], [1.341, 10.381, 5.928], [5.27, 7.155, 8.099], [6.27, 3.005, 6.494], [5.158, 4.375, 8.342], [4.223, 3.102, 10.498], [1.878, 0.896, 11.04], [0.52, 4.408, 15.965], [3.773, 2.955, 5.575], [7.704, 4.504, 8.377], [6.262, 8.838, 14.716], [4.232, 4.906, 13.155], [3.962, 6.274, 5.853], [1.108, 8.76, 7.963], [2.31, 7.611, 10.232], [6.443, 4.4, 7.346], [5.823, 9.786, 6.397], [7.312, 9.922, 5.808], [9.01, 9.651, 13.03], [1.628, 7.661, 5.627], [0.472, 5.821, 15.137], [4.298, 9.679, 11.237], [0.986, 2.712, 8.455], [5.941, 8.342, 8.954], [6.418, 5.698, 6.354], [5.719, 9.681, 8.025], [2.778, 10.041, 10.76], [0.58, 8.188, 12.209], [4.353, 1.982, 8.033], [0.433, 1.247, 5.971], [5.031, 0.62, 5.923], [8.786, 10.09, 6.361], [10.126, 9.513, 11.919], [4.996, 8.532, 10.266], [2.926, 6.966, 12.433], [1.553, 7.498, 8.865], [9.752, 8.802, 6.098], [9.444, 0.815, 5.509], [1.853, 4.984, 5.532], [4.378, 2.066, 11.806], [-0.009, 5.302, 9.967], [3.311, 6.02, 13.756], [0.557, 0.381, 11.827], [2.783, 1.764, 12.088], [5.391, 7.95, 13.729], [5.427, 2.443, 12.886], [0.121, 3.906, 9.102], [8.699, 10.322, 7.976], [7.498, 8.349, 9.338], [6.562, 4.517, 10.871], [5.007, 0.628, 11.187], [0.165, 6.652, 9.087], [1.55, 1.76, 9.682], [2.088, 3.343, 7.466], [1.019, 5.579, 11.22], [8.44, 9.705, 9.458], [5.045, 2.914, 9.138], [7.728, 0.408, 10.292], [8.425, 2.707, 10.323], [5.295, 6.881, 6.497], [6.237, 6.916, 12.876], [6.228, 0.591, 23.278], [5.9, 9.341, 21.465], [3.368, 5.826, 19.214], [5.811, 0.63, 17.783], [-0.761, 7.674, 19.644], [8.669, 0.596, 23.228], [3.371, 9.347, 21.269], [4.351, 9.306, 17.451], [0.408, 3.939, 17.917], [-0.462, 4.091, 21.754], [0.977, 4.09, 23.28], [3.418, 7.595, 23.227], [7.374, 5.841, 22.854], [7.26, 4.198, 19.232], [6.228, 4.091, 23.283], [0.651, 2.341, 21.466], [8.357, 2.317, 19.157], [5.825, 7.638, 17.93], [1.665, 2.326, 17.656], [5.808, 4.069, 17.752], [4.532, 0.533, 19.52], [0.978, 0.59, 23.28], [4.481, 2.391, 17.684], [7.092, 6.101, 17.416], [-0.753, 0.584, 19.542], [5.9, 2.342, 21.467], [2.122, 5.84, 22.855], [2.123, 9.339, 22.854], [4.788, 4.092, 21.755], [1.674, 9.324, 17.681], [8.352, 5.899, 19.122], [8.32, 9.391, 19.155], [0.65, 9.341, 21.466], [2.052, 4.337, 19.018], [7.203, 0.577, 19.378], [-0.56, 5.863, 17.842], [-0.744, 3.994, 19.618], [-0.84, 2.321, 17.526], [4.557, 4.096, 19.614], [6.079, 3.636, 15.76], [4.564, 7.651, 19.593], [3.13, 2.354, 19.106], [-0.463, 0.591, 21.755], [7.374, 2.341, 22.856], [8.669, 4.096, 23.224], [8.623, 2.348, 21.27], [7.204, 7.617, 19.44], [6.229, 7.591, 23.28], [-0.462, 7.591, 21.752], [7.373, 9.341, 22.854], [0.978, 7.589, 23.278], [8.622, 9.35, 21.268], [8.622, 5.85, 21.269], [3.164, 9.372, 19.117], [-0.886, 9.257, 17.56], [6.997, 2.322, 17.702], [0.401, 7.703, 17.96], [0.65, 5.84, 21.466], [0.547, 0.59, 17.808], [4.788, 7.591, 21.754], [2.033, 0.579, 19.338], [4.787, 0.59, 21.754], [4.538, 5.867, 17.588], [5.901, 5.84, 21.468], [8.669, 7.596, 23.225], [2.049, 7.35, 19.063], [2.123, 2.34, 22.856], [3.373, 2.347, 21.272], [3.418, 4.095, 23.227], [3.419, 0.592, 23.226], [3.372, 5.85, 21.27], [6.429, 2.117, 9.312], [7.541, 1.734, 9.99], [6.926, 9.332, 17.558], [7.732, 2.354, 14.634], [2.462, 9.321, 15.504], [0.714, 0.434, 15.792], [4.668, 5.826, 10.93], [6.647, 4.49, 13.546], [5.999, 1.149, 15.725], [0.814, 7.232, 15.954], [8.591, 8.098, 15.043], [4.557, 9.111, 12.744], [-0.422, 2.335, 14.981], [-0.871, 5.993, 14.355], [6.756, 0.43, 13.462], [6.615, 2.374, 15.47], [1.86, 5.631, 14.256]]}, "run_times": ["melt and quench of 2 cells with the learned potential PET-MAD, 64 runs (161 atoms): 2,542 to 6,473 s each on 4 vCPUs (AMD EPYC, Intel Xeon).", "r²SCAN relaxation, 127 runs (161 atoms): 115 to 875 s each on 16 vCPUs (AMD EPYC, Intel Xeon).", "HSE06 single point, 4 runs (161 atoms): 391 to 465 s each on 16 vCPUs (AMD EPYC)."]}